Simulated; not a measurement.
{"formula": "Cs2Ce2SeS3", "space_group": "P3m1", "property": "a calculation that gave no result", "of": {"calculation": "the spins' linear response", "settings": {"transition": "Curie", "functional": "r2SCAN"}}, "method": {"name": "the spins' linear response, for the crystal as relaxed in r²SCAN+rVV10", "program": "dft"}, "notes": ["The remaining notes are on the crystal's structure and ground state.", "r²SCAN leaves the 4f electron of trivalent Ce at the Fermi level, which can make an insulator a metal. A partly filled 4f shell has several states in r²SCAN, and a calculation can end in one that is up to 0.1 eV per atom above the lowest.", "Beside the open 4f shell of trivalent Ce, Eu or Yb, the gap in r²SCAN+rVV10 usually opens at the 4f levels, and was 4 to 8 times too narrow in our tests on five oxides.", "r²SCAN+rVV10 can choose the wrong magnetic order, or give one to a crystal that really has none."], "structure": {"cell": {"a": 4.289, "c": 16.176}, "sites": [["Cs", "1a", 0, 0, 0], ["Cs", "1b", "1/3", "2/3", 0.4924], ["Ce", "1c", "2/3", "1/3", 0.246], ["Ce", "1c", "2/3", "1/3", 0.7538], ["Se", "1a", 0, 0, 0.6514], ["S", "1a", 0, 0, 0.3379], ["S", "1b", "1/3", "2/3", 0.1536], ["S", "1b", "1/3", "2/3", 0.8452]], "relaxed_in": "r²SCAN+rVV10", "starting_structure": "a calculated one from the Open Quantum Materials Database"}, "ground_state": {"method": "r²SCAN+rVV10", "program": "dft", "energy_above_hull_meV_per_atom": 2, "magnetic_order": "ferrimagnetic"}, "notes_on_the_results": {"notes": ["The calculation in r²SCAN gave no ordering temperature. In this calculation the order doesn't hold, since some of its spins turn over or die, so there are no values.", "The remaining notes are on the crystal's structure and ground state.", "Its opposed Ce moments are equal, as in an antiferromagnet, and it counts as ferrimagnetic only because no symmetry relates their sites."]}, "run_times": {"this_calculation": ["r²SCAN single point (8 atoms, 98 k-points, spin-polarised, light settings): 3.6 min on 4 vCPUs (Intel Xeon)."]}}